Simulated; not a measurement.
{"material": "amorphous SiO₂/largely crystalline HfO₂ with an oxide layer of 50% La and 50% Nb", "family": "dipole layers between amorphous silica and largely crystalline hafnia", "design": {"dopant": "La", "codopant": "Nb", "share": 50}, "added_cations_1e14_per_cm2": {"La": 3.63, "Nb": 3.63}, "method": "Learned potentials made this structure. NEP89 quenched the two films, and PET-MAD relaxed them, and then, with every mass set to 25 u, melted the middle of the stack at 5000 K, held it at 3200 K for 4.5 ps, cooled it to 1400 K in 9 ps and then to 100 K, and relaxed it. r²SCAN at 500 eV (PAW, Γ point, dipole correction) then relaxed it for up to 12 steps, towards 0.12 eV/Å. Atoms tagged 0 stayed where the potentials put them, and those tagged 2 moved as one body. The undoped stacks' and crystalline oxides' values were calculated beforehand in the DFT code, with the same PAW files. A threshold shift is the vacuum step of a blank, which is the same stack with a layer of HfO₂, less this stack's.", "check_against_measurements": "This method missed its check: for six elements, differences between mean shifts were 0.32 V off, where 0.25 was allowed and predicting no change gives 0.44. That supports a large change's direction, and not its size. The other quantities are unchecked. No measured shift was compared for Nb.", "limits": "There is no silicon channel, gate metal or fixed charge, and the layer was put at the interface by hand. The potentials have no explicit long-range electrostatics. PET-MAD's energies favour large dipoles more than r²SCAN's do, so it probably exaggerates differences between layers. The slab's free faces can set its gap. The melt's height is fixed by an assumed volume for each oxide, which the added thickness mostly repeats.", "note": "This is one small glass. Its step scatters from glass to glass by 0.6 to 1.2 V, depending on the layer, so only the mean of many is a prediction. A state's shares are as the DFT code divides it among the atoms, and another division would give other shares.", "zero_of_the_shifts": "The blank only adds HfO₂ to HfO₂, which should shift nothing, yet its vacuum step lies 0.26 ± 0.05 V from that of the stack with no layer, for an unknown cause. So the zero of these shifts is unsure by about that much, and those from the blank were mostly more negative than the measured ones.", "threshold_shift_of_all_cells_V": {"mean": -0.347, "standard_error": 0.067, "cells": 127, "mean_from_the_stack_with_no_layer": -0.077}, "r2SCAN": {"vacuum_step_hafnia_less_silica_eV": -0.612, "slab_gap_eV": 3.676, "highest_filled_state_shares": {"O": 0.95, "Si": 0.0, "Hf": 0.04, "Nb": 0.0, "La": 0.0}, "lowest_empty_state_shares": {"O": 0.33, "Si": 0.01, "Hf": 0.03, "Nb": 0.58, "La": 0.05}, "threshold_shift_V": -0.678, "largest_force_left_eV_per_angstrom": 0.112, "dopants": {"La": {"effective_coordination_number": 5.11, "oxygen_bond_angstrom": 2.407, "share_of_its_oxygens_on_Si": 0.05, "share_of_its_oxygens_on_Hf": 0.75}, "Nb": {"effective_coordination_number": 4.75, "oxygen_bond_angstrom": 1.925, "share_of_its_oxygens_on_Si": 0.18, "share_of_its_oxygens_on_Hf": 0.47}}, "Si_O_Si_bridges": 46, "oxygens_on_one_Si": 4, "O_O_bonds": 0}, "structure_from_the_learned_potentials": {"cell_angstrom": [10.5, 10.5, 30.0], "elements": "O O O Si O Si Si Si Si O O O Si O O Si O O Si O Si O O Si O Si O Si O Si O O O O O Si O O Si O Si O O O O O O Si O O O O O O O Si O Si Si Si Si O Si O O O O O Si O O O O Hf O Hf Hf O O O O O O O O O Hf Hf O O O Hf O Hf O O O O Hf O Hf O O O Hf O Hf Hf O O O O Hf Hf Hf O Hf Hf O Hf O O O Hf Hf Hf O O O Hf O Hf O O O O O O O O Hf O O O Nb Nb O Nb O O La La O O O O O O O La O La O O Nb O O O", "tags": "101001111001011111000011000010001111110101010010000100011110101101010100221221221222211121211122222122112111212212211112111122121221112121111222111111111111111111111111", "positions_angstrom": [[3.061, 5.674, 9.964], [8.64, 5.703, 7.746], [2.446, 10.058, 9.668], [5.654, 4.928, 6.937], [6.681, 10.021, 9.046], [5.977, 0.959, 9.344], [0.787, 4.27, 12.098], [3.267, 5.676, 13.488], [1.77, 4.911, 9.402], [6.353, 4.644, 8.383], [8.553, 8.902, 7.628], [9.878, 4.985, 12.375], [1.719, 0.686, 8.727], [8.079, 0.859, 12.28], [7.712, 6.225, 12.04], [9.101, 10.303, 11.632], [4.656, 0.653, 10.201], [0.128, 0.18, 12.054], [2.967, 1.622, 6.158], [2.766, 3.223, 5.847], [8.082, 9.222, 9.126], [2.188, 3.916, 8.216], [7.851, 7.866, 9.995], [1.109, 1.43, 11.561], [8.873, 7.211, 5.599], [7.969, 4.474, 8.593], [9.904, 9.843, 5.587], [2.728, 4.519, 6.801], [4.106, 4.352, 13.693], [0.227, 0.651, 6.128], [0.451, 7.987, 6.969], [4.494, 1.259, 5.665], [7.737, 3.53, 12.318], [9.06, 10.178, 10.019], [8.475, 4.575, 10.098], [2.89, 7.322, 9.818], [1.029, 1.6, 9.943], [6.227, 8.325, 12.087], [8.563, 2.838, 6.205], [1.858, 5.255, 12.772], [8.208, 5.837, 6.176], [6.752, 1.966, 10.392], [2.876, 1.287, 7.752], [5.849, 2.104, 13.102], [8.455, 3.114, 7.819], [5.592, 3.574, 6.071], [1.737, 2.988, 18.88], [9.53, 8.482, 6.415], [0.432, 0.506, 7.744], [6.58, 5.996, 6.128], [1.726, 0.815, 5.466], [1.839, 7.774, 10.966], [4.114, 5.325, 7.062], [0.811, 6.047, 8.755], [7.326, 1.817, 5.79], [7.651, 7.765, 11.603], [2.629, 1.034, 11.883], [3.419, 10.472, 10.943], [4.662, 8.028, 11.79], [1.43, 6.865, 7.503], [7.034, 2.098, 12.007], [1.761, 5.754, 6.352], [8.43, 4.825, 11.684], [0.97, 4.138, 10.522], [8.563, 4.352, 5.52], [0.427, 5.329, 16.389], [5.712, 1.647, 7.904], [4.43, 7.789, 10.207], [5.797, 2.002, 6.333], [8.836, 8.772, 12.231], [2.737, 7.598, 8.133], [9.898, 2.016, 5.824], [8.323, 3.034, 22.72], [9.797, 10.034, 24.105], [5.806, 4.479, 15.671], [9.798, 3.034, 24.105], [1.959, 8.283, 23.002], [4.503, 4.764, 20.709], [0.593, 4.782, 24.473], [3.072, 6.533, 22.717], [9.553, 7.046, 14.587], [5.794, 6.535, 22.524], [8.652, 1.285, 24.534], [3.4, 4.784, 24.532], [8.321, 6.537, 22.721], [9.674, 4.758, 20.628], [5.706, 3.002, 20.382], [0.305, 6.502, 20.404], [0.592, 8.284, 24.476], [6.95, 1.314, 20.843], [5.792, 10.034, 22.524], [5.776, 10.142, 20.354], [1.765, 6.444, 18.879], [8.296, 8.28, 19.106], [0.546, 3.033, 22.517], [5.841, 1.283, 24.48], [3.075, 3.034, 22.717], [8.652, 8.286, 24.534], [4.546, 3.032, 24.107], [9.817, 9.674, 18.503], [7.21, 1.285, 23.009], [3.399, 1.284, 24.53], [4.219, 2.986, 18.886], [9.75, 1.248, 20.23], [7.211, 4.785, 23.007], [2.459, 0.904, 17.095], [5.644, 6.53, 20.459], [0.314, 10.008, 20.368], [0.543, 10.032, 22.518], [4.352, 6.422, 18.818], [0.544, 6.534, 22.518], [8.653, 4.786, 24.533], [2.986, 8.13, 19.193], [7.208, 8.285, 23.01], [1.962, 4.782, 23.002], [9.696, 3.339, 18.511], [0.27, 3.018, 20.344], [0.887, 9.952, 16.878], [7.007, 4.83, 20.841], [4.543, 10.033, 24.108], [8.016, 7.947, 16.938], [4.646, 9.696, 15.576], [1.724, 4.762, 20.823], [3.114, 4.705, 19.256], [1.96, 1.284, 23.001], [9.797, 6.534, 24.105], [7.0, 8.266, 20.858], [5.841, 4.783, 24.478], [6.981, 3.227, 18.816], [4.544, 6.532, 24.108], [5.796, 3.033, 22.523], [3.027, 1.307, 19.266], [1.878, 9.911, 18.985], [1.724, 8.162, 20.844], [3.399, 8.284, 24.53], [4.524, 8.439, 20.396], [0.592, 1.285, 24.473], [2.643, 6.505, 14.78], [9.519, 6.537, 18.775], [1.699, 1.27, 20.853], [8.295, 4.778, 19.05], [3.071, 10.034, 22.718], [8.321, 10.035, 22.721], [5.84, 8.284, 24.483], [9.367, 6.707, 16.362], [5.191, 3.029, 14.735], [3.841, 9.399, 12.084], [4.432, 0.636, 16.499], [7.093, 9.893, 18.842], [10.29, 1.109, 16.694], [8.387, 1.305, 18.248], [5.977, 6.43, 16.817], [9.69, 8.288, 20.652], [0.746, 2.697, 12.532], [2.929, 4.904, 17.113], [6.948, 6.545, 18.906], [0.468, 7.815, 16.85], [4.129, 6.823, 12.73], [3.627, 2.236, 15.353], [1.117, 2.977, 16.617], [5.991, 1.689, 16.025], [0.839, 8.18, 13.278], [4.562, 0.088, 18.403], [2.991, 8.048, 17.152], [2.002, 6.475, 16.633], [4.442, 1.213, 20.687], [1.084, 9.557, 14.941], [8.127, 5.299, 16.875]]}, "structure_after_r2SCAN": {"cell_angstrom": [10.5, 10.5, 30.0], "elements": "O O O Si O Si Si Si Si O O O Si O O Si O O Si O Si O O Si O Si O Si O Si O O O O O Si O O Si O Si O O O O O O Si O O O O O O O Si O Si Si Si Si O Si O O O O O Si O O O O Hf O Hf Hf O O O O O O O O O Hf Hf O O O Hf O Hf O O O O Hf O Hf O O O Hf O Hf Hf O O O O Hf Hf Hf O Hf Hf O Hf O O O Hf Hf Hf O O O Hf O Hf O O O O O O O O Hf O O O Nb Nb O Nb O O La La O O O O O O O La O La O O Nb O O O", "tags": "101001111001011111000011000010001111110101010010000100011110101101010100221221221222211121211122222122112111212212211112111122121221112121111222111111111111111111111111", "positions_angstrom": [[3.101, 5.65, 9.915], [8.64, 5.703, 7.746], [2.497, 10.064, 9.641], [5.654, 4.928, 6.937], [6.681, 10.021, 9.046], [6.012, 0.968, 9.328], [0.846, 4.196, 12.069], [3.487, 5.491, 13.258], [1.777, 4.911, 9.394], [6.353, 4.644, 8.383], [8.553, 8.902, 7.628], [9.933, 4.888, 12.35], [1.719, 0.686, 8.727], [8.243, 0.85, 12.212], [7.786, 6.198, 12.046], [9.215, 10.233, 11.603], [4.708, 0.705, 10.212], [0.242, 0.085, 12.021], [2.967, 1.622, 6.158], [2.766, 3.223, 5.847], [8.082, 9.222, 9.126], [2.188, 3.916, 8.216], [7.882, 7.841, 9.964], [1.183, 1.363, 11.565], [8.873, 7.211, 5.599], [7.969, 4.474, 8.593], [9.904, 9.843, 5.587], [2.728, 4.519, 6.801], [4.293, 4.149, 13.415], [0.227, 0.651, 6.128], [0.451, 7.987, 6.969], [4.494, 1.259, 5.665], [7.754, 3.49, 12.301], [9.119, 10.13, 9.99], [8.487, 4.563, 10.093], [2.984, 7.296, 9.758], [1.053, 1.576, 9.956], [6.307, 8.309, 12.035], [8.563, 2.838, 6.205], [1.975, 5.159, 12.677], [8.208, 5.837, 6.176], [6.897, 1.951, 10.287], [2.876, 1.287, 7.752], [5.901, 1.887, 12.871], [8.455, 3.114, 7.819], [5.592, 3.574, 6.071], [2.322, 2.594, 18.63], [9.53, 8.482, 6.415], [0.432, 0.506, 7.744], [6.58, 5.996, 6.128], [1.726, 0.815, 5.466], [1.938, 7.75, 10.893], [4.114, 5.325, 7.062], [0.811, 6.047, 8.755], [7.326, 1.817, 5.79], [7.731, 7.73, 11.575], [2.705, 0.992, 11.879], [3.488, 10.455, 10.911], [4.768, 7.982, 11.669], [1.43, 6.865, 7.503], [7.159, 2.03, 11.897], [1.761, 5.754, 6.352], [8.473, 4.782, 11.685], [0.989, 4.101, 10.49], [8.563, 4.352, 5.52], [0.929, 4.965, 16.088], [5.712, 1.647, 7.904], [4.524, 7.787, 10.077], [5.797, 2.002, 6.333], [8.916, 8.718, 12.198], [2.737, 7.598, 8.133], [9.898, 2.016, 5.824], [8.976, 2.615, 22.448], [10.45, 9.614, 23.833], [6.138, 4.295, 15.355], [10.452, 2.614, 23.833], [2.613, 7.864, 22.73], [5.112, 4.347, 20.429], [1.246, 4.362, 24.2], [3.726, 6.114, 22.445], [9.918, 6.742, 14.369], [6.447, 6.116, 22.251], [9.305, 0.866, 24.261], [4.054, 4.364, 24.259], [8.974, 6.117, 22.449], [10.278, 4.373, 20.375], [6.298, 2.592, 20.109], [0.902, 6.105, 20.151], [1.245, 7.865, 24.203], [7.577, 0.902, 20.554], [6.446, 9.614, 22.252], [6.382, 9.73, 20.109], [2.33, 6.08, 18.617], [8.88, 7.878, 18.865], [1.2, 2.614, 22.245], [6.494, 0.864, 24.208], [3.728, 2.614, 22.444], [9.306, 7.866, 24.262], [5.2, 2.613, 23.835], [10.364, 9.297, 18.277], [7.863, 0.866, 22.737], [4.053, 0.865, 24.258], [4.803, 2.584, 18.609], [10.377, 0.858, 20.001], [7.865, 4.365, 22.735], [2.904, 0.53, 16.86], [6.237, 6.113, 20.202], [0.921, 9.608, 20.13], [1.197, 9.613, 22.246], [4.918, 6.026, 18.574], [1.198, 6.115, 22.246], [9.306, 4.367, 24.26], [3.59, 7.759, 18.934], [7.861, 7.866, 22.738], [2.615, 4.363, 22.73], [10.277, 2.964, 18.266], [0.873, 2.636, 20.095], [1.345, 9.624, 16.667], [7.624, 4.416, 20.571], [5.197, 9.614, 23.836], [8.552, 7.578, 16.729], [4.986, 9.449, 15.151], [2.342, 4.363, 20.549], [3.702, 4.297, 18.976], [2.614, 0.865, 22.729], [10.45, 6.115, 23.832], [7.627, 7.851, 20.6], [6.495, 4.364, 24.205], [7.559, 2.827, 18.546], [5.198, 6.113, 23.835], [6.449, 2.614, 22.251], [3.603, 0.91, 18.983], [2.437, 9.499, 18.721], [2.355, 7.758, 20.589], [4.052, 7.864, 24.257], [5.146, 8.039, 20.12], [1.245, 0.865, 24.2], [3.031, 6.304, 14.595], [10.095, 6.138, 18.506], [2.329, 0.852, 20.59], [8.874, 4.387, 18.792], [3.725, 9.615, 22.446], [8.974, 9.615, 22.449], [6.493, 7.864, 24.21], [9.872, 6.31, 16.126], [5.4, 2.844, 14.513], [3.919, 9.327, 11.997], [4.829, 0.321, 16.176], [7.642, 9.472, 18.574], [10.738, 0.762, 16.466], [8.939, 0.908, 18.062], [6.491, 6.165, 16.573], [10.309, 7.878, 20.398], [0.818, 2.633, 12.525], [3.42, 4.526, 16.856], [7.522, 6.144, 18.662], [0.992, 7.464, 16.586], [4.277, 6.658, 12.45], [3.866, 2.035, 15.176], [1.592, 2.64, 16.359], [6.283, 1.474, 15.654], [1.077, 7.984, 13.131], [5.084, -0.318, 18.032], [3.598, 7.649, 16.901], [2.501, 6.137, 16.449], [5.058, 0.79, 20.375], [1.495, 9.352, 14.731], [8.64, 4.913, 16.617]]}, "run_times": ["melt and quench of 2 cells with the learned potential PET-MAD, 64 runs (168 atoms): 2,417 to 5,120 s each on 4 vCPUs (AMD EPYC, Intel Xeon).", "r²SCAN relaxation, 127 runs (168 atoms): 125 to 1,059 s each on 16 vCPUs (AMD EPYC, Intel Xeon).", "HSE06 single point, 4 runs (168 atoms): 414 to 1,059 s each on 16 vCPUs (AMD EPYC, Intel Xeon)."]}